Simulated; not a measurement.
{"formula": "Y2TeSe2", "space_group": "Immm", "property": "self-trapping of a carrier as a small polaron", "of": {"carrier": "electron"}, "method": {"name": "r²SCAN+rVV10 supercell at one k-point, searched from several distortions in PBEsol, with the carrier's self-interaction avoided by taking its energy from an orbital of the distorted, neutral cell and its forces from a run with a twentieth of it", "program": "VASP 6.6.1, with our DFT code for the permittivities", "known_error": "In 34 cases in oxides and halides, of which only three were free holes, it agreed with measurement on whether a carrier traps itself."}, "notes": ["A starting distortion around a single atom was calculated for Y, and for no other element.", "The values leave out spin–orbit coupling.", "The remaining notes are on the crystal's structure and ground state.", "The gap in r²SCAN+rVV10 is typically 20 to 30% too narrow, by our tests.", "With spin–orbit coupling a gap in r²SCAN+rVV10 is usually too narrow, so it needn't be nearer the real one than the gap without."], "values": {"trapping_energy_eV": 0.0}, "structure": {"cell": {"a": 4.225, "b": 5.631, "c": 13.301}, "sites": [["Y", "4i", 0, 0, 0.1658], ["Te", "2b", 0, 0.5, 0.5], ["Se", "4j", 0.5, 0, 0.3096]], "relaxed_in": "r²SCAN+rVV10", "starting_structure": "a calculated one, made by putting other elements into a structure from the Materials Project or the Crystallography Open Database and relaxing it with the learned potential PET-OMat"}, "ground_state": {"method": "r²SCAN+rVV10", "program": "our DFT code", "energy_above_hull_meV_per_atom": 14, "magnetic_order": "none"}, "notes_on_the_results": {"notes": ["The supercell has 50 atoms, and its images lie 12.0 Å apart. In that cell, at one mean-value k-point, away from Γ, VASP relaxed two starting distortions with PBEsol, in which none bound the electron, and then the likeliest of them with r²SCAN+rVV10. In r²SCAN+rVV10, at that k-point, the undistorted cell's lowest empty orbital is 85% on Y and 10% on Se, counting only what lies within spheres about the atoms, which would miss much of it if it is s-like.", "No self-trapped electron was found. From the likeliest starting structure it spread too far to count as localised in both functionals, even when the forces that it exerts on the atoms were artificially increased. So the trapping energy is given as 0. A large polaron, wider than the cell, isn't ruled out."]}, "run_times": {"this_property": ["Our DFT code, r²SCAN single point, 2 runs (5 atoms): 6 s (64 k-points) and 6 s (240 k-points) on 4 vCPUs.", "Our DFT code, r²SCAN single point with band energies, 2 runs (5 atoms, 64 k-points): 5 s (bands at 9 k-points) and 10 s (bands at 78 k-points) on 4 vCPUs.", "Our DFT code, r²SCAN DFPT Γ-point phonons, permittivity and Born charges with their ground state (5 atoms, 96 k-points, further k-points of its own for the field's response): 27 s on 16 vCPUs (Intel Xeon)."]}}